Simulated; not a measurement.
{"formula": "Sc3MoC4", "space_group": "Immm", "property": "relaxed structure and formation energy", "method": {"name": "r²SCAN", "program": "dft", "known_error": "On alloys and other crystals with few anions or none in our tests, it missed measured formation enthalpies by 0.05 eV per atom and volumes by 1.5% on average. Its competing phases and elements may have used any of our builds. Put on one zero, their energies agreed within 0.13 meV per atom in nine of ten, but about one magnetic run in fifty ended in another state."}, "notes": ["A learned potential took the relaxation's first steps, and DFT finished it. No distortion of lower symmetry was looked for, except any that an order of spins or orbitals brings, so the crystal may be unstable against one.", "The hull is built from a list of measured and predicted phases of these elements, in the same method. Most of those were relaxed by a learned potential and then loosely by DFT, which in a few left the potential's cell as it was.", "In our tests the cohesive energies of 22 transition metals missed by 0.4 eV per atom on average, and a compound carries its elements' errors in proportion.", "The states at the Fermi level are averaged over about 0.1 eV.", "A label such as Sc1 counts that element's sites, in the structure's order.", "The formation energy is relative to hcp Sc (ferromagnetic in r²SCAN, unlike the real metal; the moments lower that metal by about 40 meV per Sc atom), bcc Mo and graphite.", "Our list of phases has no other structure of this formula, so none was compared.", "r²SCAN can give a metal moments that are too large, or that the real one lacks, and can choose the wrong order."], "values": {"formation_energy_eV_per_atom": -0.488, "energy_above_hull_meV_per_atom": 80, "cohesive_energy_eV_per_atom": 6.51, "band_gap_eV": 0.0, "states_at_fermi_level_per_eV_per_atom": 0.33, "unenhanced_sommerfeld_coefficient_mJ_per_K2_per_mol_of_atoms": 0.78, "density_g_per_cm3": 4.85, "volume_Å3_per_atom": 11.94, "magnetic_order": "antiferromagnetic", "kind_of_order_is_decided_in_this_method": true, "net_moment_μB_per_formula_unit": 0.0, "dimensions_of_bonding": 3, "is_polar": false, "nearest_neighbours_Å": {"C–C": 1.45, "Mo–C": 2.21, "Sc–C": 2.35}, "neighbours": {"Sc1": "8 C at 2.43 Å, 4 Mo at 2.84 Å and 6 Sc (4 at 3.28 and 2 at 3.40 Å)", "Sc2": "6 C (2 at 2.35 and 4 at 2.43 Å), 2 Mo at 2.92 Å and 8 Sc (4 at 3.18, 2 at 3.28 and 2 at 3.40 Å)", "Mo": "4 C at 2.21 Å and 8 Sc (4 at 2.84 and 4 at 2.92 Å)", "C": "1 C at 1.45 Å, 1 Mo at 2.21 Å and 5 Sc (1 at 2.35 and 4 at 2.43 Å)"}, "shortest_distances_of_other_pairs_Å": {"Mo–Mo": 3.4}, "lowest_mixture_of_other_formulas": [{"formula": "Sc5Mo2C7", "space_group": "Cmmm", "share_of_atoms": 0.875, "formation_energy_eV_per_atom": -0.564, "structure_is_by_analogy": true}, {"formula": "Sc15C19", "space_group": "P4/mnc", "share_of_atoms": 0.069, "formation_energy_eV_per_atom": -0.563, "structure_is_from": "the Materials Project"}, {"formula": "Sc4C3", "space_group": "I-43d", "share_of_atoms": 0.057, "formation_energy_eV_per_atom": -0.641, "structure_is_from": "the Materials Project"}], "energy_above_that_mixture_meV_per_atom": 80}, "structure": {"cell": {"a": 3.397, "b": 4.547, "c": 12.366}, "sites": [["Sc", "2a", 0, 0, 0], ["Sc", "4j", 0.5, 0, 0.3083], ["Mo", "2c", 0.5, 0.5, 0], ["C", "8l", 0, 0.3407, 0.3724]], "relaxed_in": "r²SCAN", "before_relaxation": {"source": "a calculated one from the Alexandria database", "space_group": "Immm", "cell": {"a": 3.414, "b": 4.571, "c": 12.355}, "sites": [["Sc", "2a", 0, 0, 0], ["Sc", "4j", 0.5, 0, 0.3091], ["Mo", "2c", 0.5, 0.5, 0], ["C", "8l", 0, 0.3407, 0.3732]]}}, "notes_on_the_results": {"notes": ["Through its 8 C, Sc1 shares faces with 2 Sc, edges with 8 Sc and 4 Mo, and corners with 8 Sc. Through its 6 C, Sc2 shares edges with 10 Sc and 2 Mo, and corners with 4 Sc (Sc–C–Sc 153°) and 2 Mo. Through its 4 C, Mo shares edges with 8 Sc, and corners with 4 Sc."]}, "run_times": {"relaxation_and_ground_state": ["The learned potential PET-MAD, first guess at the structure, which DFT may not use (8 atoms): 9 s on 4 vCPUs (AMD EPYC).", "r²SCAN single point, 4 runs (8 atoms): from 9 s (96 k-points, spin-polarised) to 17 s (576 k-points, spin-polarised, light settings) on 4 vCPUs (AMD EPYC), summing to 53 s.", "r²SCAN single point, 7 runs (spin-polarised): from 10 s (8 atoms, 972 k-points) to 44 s (16 atoms, 240 k-points, light settings) on 16 vCPUs, summing to 2.2 min.", "r²SCAN relaxation, 4 runs (spin-polarised): from 14 s (8 atoms, 384 k-points, 6 steps) to 26 s (16 atoms, 225 k-points, 5 steps) on 16 vCPUs (AMD EPYC), summing to 80 s.", "r²SCAN single point with band energies (16 atoms, 480 k-points, bands at 314 k-points, spin-polarised): 46 s on 16 vCPUs (AMD EPYC).", "Together these used 74 vCPU-minutes."]}}